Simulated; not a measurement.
{"formula": "Cs3Pb2Br7", "space_group": "I4/mmm", "property": "spin–orbit splittings at the band edges", "method": {"name": "r²SCAN with spin–orbit coupling", "program": "dft", "known_error": "In our tests on 11 semiconductors with no atom heavier than tellurium, r²SCAN's split-off energies were typically 5% under the measured ones (in Carrier and Wei, arXiv:cond-mat/0403409), while its gaps are usually too narrow, and its spin splittings have had only one test against measurement (Sakano et al., arXiv:1205.3005)."}, "notes": ["The bands, and so the gap, were made self-consistent with spin–orbit coupling, with no atom moved.", "The crystal has an inversion, which with time reversal keeps every level twofold, so no band's spins are split.", "Coordinates of k are in the reciprocal axes of the conventional cell.", "The remaining notes are on the crystal's structure and ground state.", "Without spin–orbit coupling, the gap in r²SCAN+rVV10 of a halide of Tl or Pb is typically about 10% too narrow.", "With spin–orbit coupling a gap in r²SCAN+rVV10 is usually too narrow, so it needn't be nearer the real one than the gap without."], "structure": {"cell": {"a": 5.862, "c": 29.449}, "sites": [["Cs", "2a", 0, 0, 0], ["Cs", "4e", 0, 0, 0.1788], ["Pb", "4e", 0, 0, 0.3983], ["Br", "2b", 0, 0, 0.5], ["Br", "4e", 0, 0, 0.2985], ["Br", "8g", 0, 0.5, 0.0954]], "relaxed_in": "r²SCAN+rVV10", "starting_structure": "a calculated one from the Alexandria database"}, "values": {"r²SCAN_gap_without_the_coupling_eV": 2.34, "r²SCAN_gap_with_the_coupling_eV": 1.36, "valence_top_at": "zone-boundary point k = (0.5, 0.5, 0)", "conduction_bottom_at": "zone-boundary point k = (0.5, 0.5, 0)", "valence_spin_splitting_meV": 0, "valence_spin_splitting_coefficient_α_eV_Å": 0, "conduction_spin_splitting_meV": 0, "conduction_spin_splitting_coefficient_α_eV_Å": 0}, "ground_state": {"method": "r²SCAN+rVV10", "program": "dft", "energy_above_hull_meV_per_atom": 31, "magnetic_order": "none"}, "notes_on_the_results": {"notes": ["Without the coupling, neither edge is a threefold level that lies clear of the other bands, so no split-off energy is given."]}, "run_times": {"this_property": ["r²SCAN single point, 2 runs (12 atoms): 7 s (25 k-points) and 20 s (100 k-points) on 4 vCPUs (Intel Xeon).", "r²SCAN single point with band energies, 2 runs (12 atoms, 25 k-points): 11 s (bands at 8 k-points) and 14 s (bands at 26 k-points) on 4 vCPUs (Intel Xeon).", "r²SCAN+SOC single point with band energies (12 atoms, 25 k-points, with a search for the band edges over many further k-points): 32 s on 16 vCPUs (Intel Xeon).", "Together these used 12 vCPU-minutes."]}}